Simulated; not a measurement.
{"formula": "Rb4Nb2Si8O23", "space_group": "P-1", "property": "infrared spectrum", "method": {"name": "r²SCAN, from the harmonic vibrations at Γ and the Born charges", "program": "dft", "known_error": "In our tests of r²SCAN on 200 measured infrared and Raman lines of 41 crystals, half of the frequencies were within 1.6% and nine in ten within 7%, soft ones worst, but no intensity was compared with a measurement."}, "notes": ["By symmetry, the optical modes are 54Ag, seen in Raman spectra alone; and 54Au, seen in infrared spectra alone.", "Only a few kinds of bond are examined in naming a mode's motion, so it may also stretch others.", "The lines are at their harmonic, transverse frequencies. Stability away from Γ wasn't calculated. Intensities are areas, averaged over directions and for a mole of the formula as it's written. A relative one has the largest as 100, and is null where symmetry forbids the line. Only the main shares of the kinetic energy are given.", "The remaining notes are on the crystal's structure and ground state.", "In a wide-gap oxide of Ti, V, Nb, Ta, Mo or W, the gap in r²SCAN is typically 0 to 15% below the measured edge of absorption, by our tests."], "caution": "Some of these results are doubtful; see the notes after them.", "values": {"infrared_active_lines": 54, "strongest_line_cm-1": 968, "its_intensity_km_per_mol": 6041, "total_intensity_km_per_mol": 31663, "highest_polar_longitudinal_frequency_cm-1": 1204, "lines": [{"frequency_cm-1": 21, "symmetry": "Au", "relative_intensity": 0, "raman_active": false, "kinetic_energy": "O 66%, Rb 30%"}, {"frequency_cm-1": 32, "symmetry": "Ag", "relative_intensity": null, "raman_active": true, "kinetic_energy": "O 51%, Rb 37%"}, {"frequency_cm-1": 43, "symmetry": "Ag", "relative_intensity": null, "raman_active": true, "kinetic_energy": "Rb 56%, O 26%"}, {"frequency_cm-1": 48, "symmetry": "Au", "relative_intensity": 0, "raman_active": false, "kinetic_energy": "Rb 90%"}, {"frequency_cm-1": 51, "symmetry": "Ag", "relative_intensity": null, "raman_active": true, "kinetic_energy": "Rb 88%"}, {"frequency_cm-1": 63, "symmetry": "Ag", "relative_intensity": null, "raman_active": true, "kinetic_energy": "Rb 95%"}, {"frequency_cm-1": 64, "symmetry": "Au", "relative_intensity": 1, "raman_active": false, "kinetic_energy": "Rb 66%, O 23%"}, {"frequency_cm-1": 66, "symmetry": "Ag", "relative_intensity": null, "raman_active": true, "kinetic_energy": "Rb 76%, O 15%"}, {"frequency_cm-1": 72, "symmetry": "Au", "relative_intensity": 0, "raman_active": false, "kinetic_energy": "Rb 50%, O 44%"}, {"frequency_cm-1": 75, "symmetry": "Au", "relative_intensity": 2, "raman_active": false, "kinetic_energy": "Rb 74%"}, {"frequency_cm-1": 75, "symmetry": "Ag", "relative_intensity": null, "raman_active": true, "kinetic_energy": "Rb 64%, O 23%"}, {"frequency_cm-1": 76, "symmetry": "Au", "relative_intensity": 1, "raman_active": false, "kinetic_energy": "Rb 77%"}, {"frequency_cm-1": 79, "symmetry": "Ag", "relative_intensity": null, "raman_active": true, "kinetic_energy": "Rb 88%"}, {"frequency_cm-1": 87, "symmetry": "Au", "relative_intensity": 0, "raman_active": false, "kinetic_energy": "Rb 82%"}, {"frequency_cm-1": 87, "symmetry": "Ag", "relative_intensity": null, "raman_active": true, "kinetic_energy": "Rb 59%, O 31%"}, {"frequency_cm-1": 93, "symmetry": "Ag", "relative_intensity": null, "raman_active": true, "kinetic_energy": "O 51%, Si 29%"}, {"frequency_cm-1": 102, "symmetry": "Ag", "relative_intensity": null, "raman_active": true, "kinetic_energy": "O 44%, Nb 25%, Rb 20%"}, {"frequency_cm-1": 103, "symmetry": "Au", "relative_intensity": 0, "raman_active": false, "kinetic_energy": "O 67%, Rb 21%"}, {"frequency_cm-1": 115, "symmetry": "Au", "relative_intensity": 0, "raman_active": false, "kinetic_energy": "O 74%"}, {"frequency_cm-1": 126, "symmetry": "Au", "relative_intensity": 0, "raman_active": false, "kinetic_energy": "O 75%"}, {"frequency_cm-1": 127, "symmetry": "Ag", "relative_intensity": null, "raman_active": true, "kinetic_energy": "O 60%, Si 27%"}, {"frequency_cm-1": 148, "symmetry": "Ag", "relative_intensity": null, "raman_active": true, "kinetic_energy": "O 73%, Si 16%"}, {"frequency_cm-1": 155, "symmetry": "Au", "relative_intensity": 0, "raman_active": false, "kinetic_energy": "O 70%, Si 23%"}, {"frequency_cm-1": 158, "symmetry": "Au", "relative_intensity": 0, "raman_active": false, "kinetic_energy": "O 77%"}, {"frequency_cm-1": 171, "symmetry": "Ag", "relative_intensity": null, "raman_active": true, "kinetic_energy": "O 69%, Nb 17%"}, {"frequency_cm-1": 177, "symmetry": "Ag", "relative_intensity": null, "raman_active": true, "kinetic_energy": "O 80%"}, {"frequency_cm-1": 186, "symmetry": "Au", "relative_intensity": 0, "raman_active": false, "kinetic_energy": "O 70%, Nb 22%"}, {"frequency_cm-1": 193, "symmetry": "Ag", "relative_intensity": null, "raman_active": true, "kinetic_energy": "O 64%, Nb 22%"}, {"frequency_cm-1": 200, "symmetry": "Ag", "relative_intensity": null, "raman_active": true, "kinetic_energy": "O 76%, Nb 16%"}, {"frequency_cm-1": 202, "symmetry": "Au", "relative_intensity": 2, "raman_active": false, "kinetic_energy": "O 68%, Si 21%"}, {"frequency_cm-1": 215, "symmetry": "Au", "relative_intensity": 5, "raman_active": false, "kinetic_energy": "O 74%, Nb 20%"}, {"frequency_cm-1": 222, "symmetry": "Au", "relative_intensity": 4, "raman_active": false, "kinetic_energy": "O 53%, Nb 33%"}, {"frequency_cm-1": 230, "symmetry": "Ag", "relative_intensity": null, "raman_active": true, "kinetic_energy": "O 78%, Nb 16%"}, {"frequency_cm-1": 234, "symmetry": "Ag", "relative_intensity": null, "raman_active": true, "kinetic_energy": "O 77%"}, {"frequency_cm-1": 242, "symmetry": "Au", "relative_intensity": 0, "raman_active": false, "kinetic_energy": "O 82%"}, {"frequency_cm-1": 250, "symmetry": "Ag", "relative_intensity": null, "raman_active": true, "kinetic_energy": "O 85%"}, {"frequency_cm-1": 258, "symmetry": "Au", "relative_intensity": 2, "raman_active": false, "kinetic_energy": "O 85%"}, {"frequency_cm-1": 260, "symmetry": "Au", "relative_intensity": 1, "raman_active": false, "kinetic_energy": "O 90%"}, {"frequency_cm-1": 261, "symmetry": "Ag", "relative_intensity": null, "raman_active": true, "kinetic_energy": "O 67%, Nb 23%"}, {"frequency_cm-1": 271, "symmetry": "Au", "relative_intensity": 9, "raman_active": false, "kinetic_energy": "O 74%"}, {"frequency_cm-1": 274, "symmetry": "Ag", "relative_intensity": null, "raman_active": true, "kinetic_energy": "O 76%, Si 17%"}, {"frequency_cm-1": 280, "symmetry": "Au", "relative_intensity": 4, "raman_active": false, "kinetic_energy": "O 82%"}, {"frequency_cm-1": 286, "symmetry": "Ag", "relative_intensity": null, "raman_active": true, "kinetic_energy": "O 72%, Nb 19%"}, {"frequency_cm-1": 290, "symmetry": "Ag", "relative_intensity": null, "raman_active": true, "kinetic_energy": "O 90%"}, {"frequency_cm-1": 296, "symmetry": "Ag", "relative_intensity": null, "raman_active": true, "kinetic_energy": "O 85%"}, {"frequency_cm-1": 300, "symmetry": "Au", "relative_intensity": 10, "raman_active": false, "kinetic_energy": "O 79%"}, {"frequency_cm-1": 305, "symmetry": "Au", "relative_intensity": 5, "raman_active": false, "kinetic_energy": "O 76%"}, {"frequency_cm-1": 318, "symmetry": "Au", "relative_intensity": 2, "raman_active": false, "kinetic_energy": "O 84%"}, {"frequency_cm-1": 331, "symmetry": "Ag", "relative_intensity": null, "raman_active": true, "kinetic_energy": "O 80%"}, {"frequency_cm-1": 343, "symmetry": "Au", "relative_intensity": 8, "raman_active": false, "kinetic_energy": "O 81%"}, {"frequency_cm-1": 357, "symmetry": "Ag", "relative_intensity": null, "raman_active": true, "kinetic_energy": "O 86%"}, {"frequency_cm-1": 361, "symmetry": "Ag", "relative_intensity": null, "raman_active": true, "kinetic_energy": "O 87%"}, {"frequency_cm-1": 377, "symmetry": "Au", "relative_intensity": 5, "raman_active": false, "kinetic_energy": "O 92%"}, {"frequency_cm-1": 383, "symmetry": "Ag", "relative_intensity": null, "raman_active": true, "kinetic_energy": "O 67%, Si 32%"}, {"frequency_cm-1": 392, "symmetry": "Au", "relative_intensity": 4, "raman_active": false, "kinetic_energy": "O 76%, Si 23%"}, {"frequency_cm-1": 395, "symmetry": "Au", "relative_intensity": 11, "raman_active": false, "kinetic_energy": "O 80%, Si 18%"}, {"frequency_cm-1": 399, "symmetry": "Au", "relative_intensity": 10, "raman_active": false, "kinetic_energy": "O 84%"}, {"frequency_cm-1": 405, "symmetry": "Ag", "relative_intensity": null, "raman_active": true, "kinetic_energy": "O 78%, Si 21%"}, {"frequency_cm-1": 407, "symmetry": "Ag", "relative_intensity": null, "raman_active": true, "kinetic_energy": "O 84%"}, {"frequency_cm-1": 411, "symmetry": "Au", "relative_intensity": 14, "raman_active": false, "kinetic_energy": "O 57%, Si 39%"}, {"frequency_cm-1": 422, "symmetry": "Au", "relative_intensity": 4, "raman_active": false, "kinetic_energy": "O 71%, Si 29%"}, {"frequency_cm-1": 424, "symmetry": "Ag", "relative_intensity": null, "raman_active": true, "kinetic_energy": "O 78%, Si 21%"}, {"frequency_cm-1": 431, "symmetry": "Ag", "relative_intensity": null, "raman_active": true, "kinetic_energy": "O 67%, Si 29%"}, {"frequency_cm-1": 447, "symmetry": "Ag", "relative_intensity": null, "raman_active": true, "kinetic_energy": "O 80%, Si 19%"}, {"frequency_cm-1": 455, "symmetry": "Au", "relative_intensity": 0, "raman_active": false, "kinetic_energy": "O 76%, Si 24%"}, {"frequency_cm-1": 462, "symmetry": "Au", "relative_intensity": 4, "raman_active": false, "kinetic_energy": "O 65%, Si 33%"}, {"frequency_cm-1": 479, "symmetry": "Ag", "relative_intensity": null, "raman_active": true, "kinetic_energy": "O 72%, Si 25%"}, {"frequency_cm-1": 484, "symmetry": "Au", "relative_intensity": 7, "raman_active": false, "kinetic_energy": "O 80%, Si 19%"}, {"frequency_cm-1": 497, "symmetry": "Au", "relative_intensity": 3, "raman_active": false, "kinetic_energy": "O 64%, Si 27%"}, {"frequency_cm-1": 518, "symmetry": "Ag", "relative_intensity": null, "raman_active": true, "kinetic_energy": "O 64%, Si 29%"}, {"frequency_cm-1": 527, "symmetry": "Ag", "relative_intensity": null, "raman_active": true, "kinetic_energy": "O 70%, Si 23%"}, {"frequency_cm-1": 548, "symmetry": "Au", "relative_intensity": 1, "raman_active": false, "kinetic_energy": "O 69%, Si 27%"}, {"frequency_cm-1": 565, "symmetry": "Au", "relative_intensity": 8, "raman_active": false, "kinetic_energy": "O 61%, Si 34%"}, {"frequency_cm-1": 569, "symmetry": "Ag", "relative_intensity": null, "raman_active": true, "kinetic_energy": "O 62%, Si 29%"}, {"frequency_cm-1": 609, "symmetry": "Ag", "relative_intensity": null, "raman_active": true, "kinetic_energy": "Si 53%, O 46%"}, {"frequency_cm-1": 615, "symmetry": "Au", "relative_intensity": 0, "raman_active": false, "kinetic_energy": "O 52%, Si 48%"}, {"frequency_cm-1": 632, "symmetry": "Ag", "relative_intensity": null, "raman_active": true, "kinetic_energy": "Si 64%, O 34%"}, {"frequency_cm-1": 682, "symmetry": "Au", "relative_intensity": 16, "raman_active": false, "kinetic_energy": "Si 57%, O 42%"}, {"frequency_cm-1": 686, "symmetry": "Ag", "relative_intensity": null, "raman_active": true, "kinetic_energy": "Si 57%, O 43%"}, {"frequency_cm-1": 697, "symmetry": "Au", "relative_intensity": 18, "raman_active": false, "kinetic_energy": "Si 60%, O 39%"}, {"frequency_cm-1": 743, "symmetry": "Ag", "relative_intensity": null, "raman_active": true, "kinetic_energy": "Si 61%, O 39%"}, {"frequency_cm-1": 766, "symmetry": "Au", "relative_intensity": 0, "raman_active": false, "kinetic_energy": "Si 69%, O 31%", "motion": "stretches Si–O"}, {"frequency_cm-1": 775, "symmetry": "Ag", "relative_intensity": null, "raman_active": true, "kinetic_energy": "Si 81%, O 19%", "motion": "stretches Si–O"}, {"frequency_cm-1": 776, "symmetry": "Au", "relative_intensity": 1, "raman_active": false, "kinetic_energy": "Si 73%, O 27%", "motion": "stretches Si–O"}, {"frequency_cm-1": 798, "symmetry": "Ag", "relative_intensity": null, "raman_active": true, "kinetic_energy": "Si 73%, O 26%", "motion": "stretches Si–O"}, {"frequency_cm-1": 842, "symmetry": "Au", "relative_intensity": 26, "raman_active": false, "kinetic_energy": "O 84%"}, {"frequency_cm-1": 856, "symmetry": "Ag", "relative_intensity": null, "raman_active": true, "kinetic_energy": "O 85%"}, {"frequency_cm-1": 942, "symmetry": "Ag", "relative_intensity": null, "raman_active": true, "kinetic_energy": "O 67%, Si 33%", "motion": "stretches Si–O"}, {"frequency_cm-1": 944, "symmetry": "Au", "relative_intensity": 67, "raman_active": false, "kinetic_energy": "O 68%, Si 32%", "motion": "stretches Si–O"}, {"frequency_cm-1": 956, "symmetry": "Ag", "relative_intensity": null, "raman_active": true, "kinetic_energy": "O 59%, Si 40%", "motion": "stretches Si–O"}, {"frequency_cm-1": 968, "symmetry": "Au", "relative_intensity": 100, "raman_active": false, "kinetic_energy": "O 62%, Si 38%", "motion": "stretches Si–O"}, {"frequency_cm-1": 994, "symmetry": "Ag", "relative_intensity": null, "raman_active": true, "kinetic_energy": "O 66%, Si 34%", "motion": "stretches Si–O"}, {"frequency_cm-1": 996, "symmetry": "Au", "relative_intensity": 55, "raman_active": false, "kinetic_energy": "O 76%, Si 24%", "motion": "stretches Si–O"}, {"frequency_cm-1": 996, "symmetry": "Ag", "relative_intensity": null, "raman_active": true, "kinetic_energy": "O 75%, Si 25%", "motion": "stretches Si–O"}, {"frequency_cm-1": 1001, "symmetry": "Au", "relative_intensity": 5, "raman_active": false, "kinetic_energy": "O 66%, Si 34%", "motion": "stretches Si–O"}, {"frequency_cm-1": 1018, "symmetry": "Au", "relative_intensity": 12, "raman_active": false, "kinetic_energy": "O 78%, Si 22%", "motion": "stretches Si–O"}, {"frequency_cm-1": 1019, "symmetry": "Ag", "relative_intensity": null, "raman_active": true, "kinetic_energy": "O 78%, Si 22%", "motion": "stretches Si–O"}, {"frequency_cm-1": 1025, "symmetry": "Ag", "relative_intensity": null, "raman_active": true, "kinetic_energy": "O 64%, Si 36%", "motion": "stretches Si–O"}, {"frequency_cm-1": 1040, "symmetry": "Au", "relative_intensity": 25, "raman_active": false, "kinetic_energy": "O 70%, Si 29%", "motion": "stretches Si–O"}, {"frequency_cm-1": 1069, "symmetry": "Au", "relative_intensity": 19, "raman_active": false, "kinetic_energy": "O 74%, Si 26%", "motion": "stretches Si–O"}, {"frequency_cm-1": 1076, "symmetry": "Ag", "relative_intensity": null, "raman_active": true, "kinetic_energy": "O 79%, Si 20%", "motion": "stretches Si–O"}, {"frequency_cm-1": 1088, "symmetry": "Au", "relative_intensity": 6, "raman_active": false, "kinetic_energy": "O 83%, Si 17%", "motion": "stretches Si–O"}, {"frequency_cm-1": 1099, "symmetry": "Ag", "relative_intensity": null, "raman_active": true, "kinetic_energy": "O 84%, Si 16%", "motion": "stretches Si–O"}, {"frequency_cm-1": 1114, "symmetry": "Au", "relative_intensity": 15, "raman_active": false, "kinetic_energy": "O 80%, Si 20%", "motion": "stretches Si–O"}, {"frequency_cm-1": 1123, "symmetry": "Ag", "relative_intensity": null, "raman_active": true, "kinetic_energy": "O 79%, Si 21%", "motion": "stretches Si–O"}, {"frequency_cm-1": 1144, "symmetry": "Au", "relative_intensity": 13, "raman_active": false, "kinetic_energy": "O 77%, Si 23%", "motion": "stretches Si–O"}, {"frequency_cm-1": 1155, "symmetry": "Ag", "relative_intensity": null, "raman_active": true, "kinetic_energy": "O 73%, Si 26%", "motion": "stretches Si–O"}, {"frequency_cm-1": 1165, "symmetry": "Au", "relative_intensity": 13, "raman_active": false, "kinetic_energy": "O 79%, Si 21%", "motion": "stretches Si–O"}]}, "structure": {"cell": {"a": 6.919, "b": 7.794, "c": 11.037, "alpha": 76.36, "beta": 89.03, "gamma": 71.54}, "sites": [["Rb", "2i", 0.291, 0.2792, 0.4934], ["Rb", "2i", 0.3147, 0.2225, 0.1475], ["Nb", "2i", 0.2152, 0.7559, 0.6808], ["Si", "2i", 0.0534, 0.3635, 0.7854], ["Si", "2i", 0.1562, 0.7969, 0.9971], ["Si", "2i", 0.1667, 0.8323, 0.368], ["Si", "2i", 0.4995, 0.302, 0.8046], ["O", "1a", 0, 0, 0], ["O", "2i", 0.0243, 0.5712, 0.7124], ["O", "2i", 0.0221, 0.7498, 0.2996], ["O", "2i", 0.0568, 0.0493, 0.3626], ["O", "2i", 0.0711, 0.6412, 0.0869], ["O", "2i", 0.1751, 0.7657, 0.8605], ["O", "2i", 0.2275, 0.7066, 0.5082], ["O", "2i", 0.293, 0.2455, 0.829], ["O", "2i", 0.3734, 0.8975, 0.6484], ["O", "2i", 0.3792, 0.7735, 0.0578], ["O", "2i", 0.3711, 0.821, 0.2881], ["O", "2i", 0.4567, 0.5191, 0.7451]], "relaxed_in": "r²SCAN", "starting_structure": "a measured one from the Crystallography Open Database"}, "ground_state": {"method": "r²SCAN", "program": "dft", "energy_above_hull_meV_per_atom": 0, "magnetic_order": "none"}, "notes_on_the_results": {"notes": ["The Born charges, as means over directions and each element's atoms, are 1.27 for Rb, 5.39 for Nb, 3.47 for Si and −1.89 for O. A line's dipole needn't follow from the mean Born charges, since their principal values run from 2.81 to 4.38 for Si and from −4.15 to −1.01 for O.", "The lowest vibration at Γ, at 21 cm⁻¹, is too near zero to tell whether the crystal would distort."]}, "run_times": {"this_property": ["r²SCAN DFPT Γ-point phonons, permittivity and Born charges with their ground state (37 atoms, 18 k-points, further k-points of its own for the field's response): 1.9 min on 16 vCPUs (Intel Xeon)."]}}